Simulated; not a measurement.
{"formula": "CsTl2Br4", "space_group": "Cmcm", "property": "optical response and colour of a metal", "method": {"name": "r²SCAN+rVV10", "program": "dft", "known_error": "In our tests on 21 metals, its reflectance near 633 nm missed the measured one by 4 percentage points in the median, but by 19 to 28 in copper, TiN and AuAl₂, and in an earlier test by 38 in VN."}, "notes": ["The spectrum is that of independent particles, without local fields or spin–orbit coupling. The free electrons' damping isn't calculated, but taken as 0.1 eV. The transitions between bands are smeared by 0.1 eV, and their lifetimes, which would smooth peaks and dips, are left out.", "A reflectance is a flat surface's at normal incidence, and the colour is that of its mirror reflection in daylight. They and ε are means over polarisations. The film is free-standing and has that mean ε, and the sunlight is AM1.5G. The sphere is far smaller than the wavelength, and a value for a range is a mean over photon energy. The dip is the lowest clear local minimum from 390 to 750 nm, and its place is only rough.", "The lowest plasmon is taken as the first energy at which ε₁ rises through zero with an ε₂ under 2, or under 5 if that zero is sharp. The strongest peak of energy loss can lie far higher. Over 8 eV ε₁ often grazes zero, so the plasmon can be many eV wide, and another zero could have counted. Its energy hasn't been tested against measurement."], "values": {"unscreened_plasma_energy_of_free_electrons_eV": 1.79, "least_unscreened_plasma_energy_over_polarisations_eV": 0.27, "polarisation_of_plasmon_and_onset": "along c", "lowest_plasmon_eV": 17.27, "interband_onset_eV": 0.56, "reflectance_percent": {"450 nm": 8, "550 nm": 16, "633 nm": 17, "650 nm": 16}, "permittivity_at_633_nm": {"ε1": 3.7, "ε2": 2.5}, "dip_in_reflectance": {"wavelength_nm": 450, "reflectance_percent": 8}, "interband_ε2": {"0.5 eV": 1.6, "0.75 eV": 4.7, "1 eV": 4.5, "1.25 eV": 1.9, "1.5 eV": 0.73, "2 eV": 2.6, "3 eV": 0.79, "5 eV": 4.4}, "colour_CIELAB": {"L*": 46, "a*": 0, "b*": 18, "C*": 18}, "sunlight_absorbed_by_an_opaque_piece_percent": 82, "daylight_through_a_10_nm_film_percent": 77, "width_of_hyperbolic_range_eV": 0.31, "absorption_of_a_small_sphere_in_water_um2_per_um3": {"400 to 700 nm": 10, "700 to 1350 nm": 8.9}, "mean_interband_ε2_from_800_to_2500_nm": 3.0}, "structure": {"cell": {"a": 4.716, "b": 13.373, "c": 16.068}, "sites": [["Cs", "4c", 0, 0.1111, 0.25], ["Tl", "8f", 0, 0.3715, 0.0676], ["Br", "4a", 0, 0, 0], ["Br", "4c", 0, 0.4044, 0.25], ["Br", "8f", 0, 0.2796, 0.6056]], "relaxed_in": "r²SCAN+rVV10", "starting_structure": "a calculated one from the Alexandria database"}, "ground_state": {"method": "r²SCAN+rVV10", "program": "dft", "energy_above_hull_meV_per_atom": 83, "magnetic_order": "none"}, "notes_on_the_results": {"notes": ["The free electrons' plasma energy is 1.79 eV (1.7 along a, 0.3 along b and 2.5 along c). The plasmon is given for light polarised along c, where the crystal conducts best. That polarisation's ε₁ first rises through zero at 1.33 eV, but with an ε₂ of 2.5 that is too damped to count as a plasmon. With such a loss a zero counts only if its width is under a fifth of its energy, and this one's width is 0.53 eV. The lowest zero that is sharp, or has little loss, is the plasmon at 17.27 eV. By axis, the lowest plasmons are: 1.01 eV along a, 1.29 eV along b and none under 8 eV (a zero at 1.33 eV is too damped) along c.", "Up to 8 eV, the mean ε₂ of the transitions between bands has local peaks of 5.5 at 0.9 eV, 2.8 at 2.1 eV and 5.1 at 6.0 eV. For light polarised along c, the ε₂ of the transitions between bands first reaches 1 at 0.56 eV. A clear window, in which it stays under 1 just above the plasmon, is looked for only where the plasmon lies under 5 eV.", "At 633 nm, depending on the polarisation, it reflects 14% along a, 14% along b and 21% along c, a contrast of 7 points.", "Between 0.5 and 5 eV, a small sphere of it in water absorbs with its most prominent peak at 2.25 eV, where its cross-section for each volume is 16 μm² per μm³ and ε is 0.75 + 3.2i for the polarisation that absorbs most. By 5 eV that cross-section has risen further, to 23. The sphere's plasmon needs ε₁ near −3.5 and a small ε₂.", "From 0.3 eV, the lowest energy that is looked at, to 0.61 eV the crystal is hyperbolic: ε₁ is negative for one polarisation and positive for another, and in both larger in size than ε₂. The loss matters least at 0.57 eV, where ε is −4.0 + 2.4i along a, 5.9 + 3.7i along b and −8.1 + 4.6i along c. Its upper end is set by the negative ε₁, and just beyond it ε is −4.6 + 5.4i along c."]}, "run_times": {"this_property": ["r²SCAN+rVV10 single point with independent-particle optics (14 atoms, 180 k-points, 198 bands, k·p interpolation between the k-points): 2.1 min on 16 vCPUs (Intel Xeon)."]}}